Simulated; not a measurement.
{"formula": "C10H8Cu3I3N2S", "space_group": "P-1", "property": "effective masses", "method": {"name": "r²SCAN+rVV10 without spin–orbit coupling or phonons, as the bare bands' conductivity masses, averaged over each edge's carriers at 300 K", "program": "The DFT code and BoltzTraP2 26.3.1"}, "notes": ["A carrier's mass is the harmonic mean over directions.", "The distance to the next band is the least at one k-point, among the states within 0.1 eV of the edge.", "Spin–orbit coupling on its heavy atoms can change the masses markedly.", "Values are capped at 50 mₑ. A heavier mass is only rough, and the interpolation's noise can make it far too light.", "Coordinates of k are in the reciprocal axes of the conventional cell.", "The remaining notes are on the crystal's structure and ground state.", "r²SCAN binds monovalent Cu in halides too weakly against divalent Cu and the metal, by 0.3 to 0.5 eV for each Cu atom in our tests against measurement. So it makes the real CuCl, CuBr and CuI unstable, and halides with less Cu too stable.", "r²SCAN+rVV10 puts Cu's and Ag's filled d levels too high, so such a compound's gap is typically 0.6 to 1.1 eV too narrow, and can close."], "caution": "Some of these results are doubtful; see the notes after them.", "structure": {"cell": {"a": 9.6, "b": 9.935, "c": 10.126, "alpha": 61.63, "beta": 62.34, "gamma": 80.67}, "sites": [["N", "2i", 0.0528, 0.3207, 0.361], ["N", "2i", 0.3321, 0.7359, 0.0604], ["H", "2i", 0.0383, 0.3561, 0.1495], ["H", "2i", 0.0844, 0.3059, 0.5559], ["H", "2i", 0.1505, 0.8593, 0.0127], ["H", "2i", 0.2014, 0.6046, 0.9637], ["H", "2i", 0.2487, 0.5505, 0.389], ["H", "2i", 0.2903, 0.1442, 0.1123], ["H", "2i", 0.3218, 0.1006, 0.7988], ["H", "2i", 0.4779, 0.3736, 0.8975], ["Cu", "2i", 0.0841, 0.8786, 0.4903], ["Cu", "2i", 0.3226, 0.9506, 0.5163], ["Cu", "2i", 0.4663, 0.6448, 0.4691], ["C", "2i", 0.0853, 0.4039, 0.1984], ["C", "2i", 0.1109, 0.3755, 0.4249], ["C", "2i", 0.1755, 0.5422, 0.0951], ["C", "2i", 0.2031, 0.5123, 0.3315], ["C", "2i", 0.2347, 0.5957, 0.1646], ["C", "2i", 0.2745, 0.8671, 0.9798], ["C", "2i", 0.3705, 0.9983, 0.8628], ["C", "2i", 0.413, 0.1381, 0.088], ["C", "2i", 0.4671, 0.0028, 0.1809], ["C", "2i", 0.4858, 0.7343, 0.0305], ["S", "2i", 0.3396, 0.8432, 0.3477], ["I", "2i", 0.04, 0.9639, 0.7253], ["I", "2i", 0.2654, 0.416, 0.7247], ["I", "2i", 0.4762, 0.2244, 0.3704]], "relaxed_in": "r²SCAN+rVV10", "starting_structure": "a measured one from the Crystallography Open Database"}, "values": {"electron_mass_mₑ": 5.4, "electron_masses_by_direction_mₑ": {"at 8° from [10−1]": 2.6, "at 12° from b": 7.1, "at 16° from [101]": 32}, "electron_density_of_states_mass_mₑ": 6.0, "effective_density_of_conduction_states_at_300_K_per_cm3": 3.7e+20, "conduction_bottom_at": "zone-boundary point k = (0, 0.5, 0.5)", "distance_to_the_next_conduction_band_eV": 0.0, "hole_mass_mₑ": 7.2, "hole_masses_by_direction_mₑ": {"along [1−10]": 2.5, "at 5° from [110]": "over 50", "at 5° from the normal to the ab plane": "over 50"}, "hole_density_of_states_mass_mₑ": 10, "effective_density_of_valence_states_at_300_K_per_cm3": 8.5e+20, "valence_top_at": "zone-boundary point k = (0, 0, 0.5)", "distance_to_the_next_valence_band_eV": 0.01}, "ground_state": {"method": "r²SCAN+rVV10", "program": "dft", "energy_above_hull_meV_per_atom": 230, "magnetic_order": "none"}, "notes_on_the_results": {"notes": ["Holes, whose edge lies at the zone-boundary point k = (0, 0, 0.5): 2.48 mₑ along [1−10], 98 at 5° from [110] and 200 at 5° from the normal to the ab plane, with a harmonic mean of 7.17. Their density-of-states mass, with all bands and valleys, is 10.5 mₑ. At the edge's own wavevector, the next band lies 0.28 eV lower. Among the states within 0.1 eV of the edge, that vertical distance falls to about 0.01 eV.", "The gap of these bands, 1.21 eV, is well under HSE06's with spin–orbit coupling, 2.03, so their edges may be other states than the real ones, or have other shapes."], "on_the_method": {"known_error": "We have no test on bands as narrow as its electrons' and holes', whose masses depend strongly on the functional, and whose real carriers often hop as small polarons."}}, "run_times": {"this_property": ["r²SCAN+rVV10 single point with band energies, 6 runs (54 atoms, 3×3×3 k-mesh): from 14 s (bands at 1 k-point) to 1.9 min (bands at 320 k-points) on 16 vCPUs (AMD EPYC), summing to 7.6 min.", "BoltzTraP2, band interpolation and Boltzmann transport (54 atoms, 8 bands, 570 irreducible k-points): 5 s on 4 vCPUs (AMD EPYC).", "Together these used 2.0 vCPU-hours."]}}